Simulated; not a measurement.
{"material": "CaAg", "structure_type": "space group Cmcm", "space_group": "Cmcm (63)", "method": "Plane-wave PAW DFT, on a perfect, fully ordered crystal. r²SCAN, PBEsol and RPBE each relaxed it at 0 K within its space group, and searched its primitive cell for a lower electronic or magnetic state. Each keeps its own lattice. The main method is r²SCAN, whose lattice and moments any further method takes, with no such search. Spin–orbit coupling is left out unless it's named. The linearised Boltzmann equation was solved with harmonic phonons and their couplings from density-functional perturbation theory. It leaves out thermal expansion, anharmonicity, defects, and scattering by other electrons or by spins. A mean resistivity is that of the mean conductivity. A mean free path is the Fermi surface's ρλ over the resistivity, unless it's weighted by the current.", "lab_check": "This method missed its lab check. At room temperature the main method differed from the measured phonon-limited resistivities of 10 compounds by a factor of 1.6 on average (7 too low). Studies of one compound can differ by 70%. It differed from 16 less certain values, most of which include defects' resistance, by a factor of 1.9 on average (15 too low).", "conventional_cell_by_method": {"r²SCAN": {"a_A": 4.091, "b_A": 11.3064, "c_A": 4.6327}, "PBEsol": {"a_A": 4.0083, "b_A": 11.1728, "c_A": 4.61}, "RPBE": {"a_A": 4.156, "b_A": 11.6122, "c_A": 4.7685}}, "primitive_cell_in_r²SCAN": {"vectors_A": [[2.0455, -5.6532, 0.0], [2.0455, 5.6532, 0.0], [0.0, 0.0, 4.6327]], "fractional_sites": [["Ca", 0.8584, 0.1416, 0.25], ["Ca", 0.1416, 0.8584, 0.75], ["Ag", 0.5734, 0.4266, 0.25], ["Ag", 0.4266, 0.5734, 0.75]]}, "by_method": {"r²SCAN": {"resistivity_uohm_cm": {"295 K": {"along a": 15.1, "along b": 13.5, "along c": 7.48, "mean": 11.0}, "373 K": {"along a": 18.8, "along b": 16.9, "along c": 9.3, "mean": 13.6}, "673 K": {"along a": 31.6, "along b": 29.2, "along c": 15.6, "mean": 23.1}}, "at_295_K": {"mean_free_path_nm": {"along a": 11.7, "along b": 11.4, "along c": 13.5}, "current_weighted_mean_free_path_nm": {"along a": 13.6, "along b": 13.6, "along c": 14.8}}, "on_the_0_K_Fermi_surface": {"electron_phonon_coupling": 0.286, "transport_coupling": {"along a": 0.275, "along b": 0.271, "along c": 0.255}, "log_mean_phonon_meV": 9.06, "squared_plasma_energy_eV2": {"along a": 19.5, "along b": 21.5, "along c": 35.9}}}, "PBEsol": {"resistivity_uohm_cm": {"295 K": {"along a": 14.2, "along b": 12.8, "along c": 6.83, "mean": 10.2}, "373 K": {"along a": 17.7, "along b": 16.0, "along c": 8.5, "mean": 12.7}, "673 K": {"along a": 30.1, "along b": 27.7, "along c": 14.4, "mean": 21.6}}, "at_295_K": {"mean_free_path_nm": {"along a": 12.2, "along b": 12.6, "along c": 14.3}, "current_weighted_mean_free_path_nm": {"along a": 14.2, "along b": 14.8, "along c": 15.5}}, "on_the_0_K_Fermi_surface": {"electron_phonon_coupling": 0.242, "transport_coupling": {"along a": 0.244, "along b": 0.232, "along c": 0.224}, "log_mean_phonon_meV": 9.49, "squared_plasma_energy_eV2": {"along a": 18.7, "along b": 19.7, "along c": 35.0}}}, "RPBE": {"resistivity_uohm_cm": {"295 K": {"along a": 14.5, "along b": 11.7, "along c": 6.91, "mean": 10.0}, "373 K": {"along a": 18.3, "along b": 14.8, "along c": 8.7, "mean": 12.6}, "673 K": {"along a": 31.4, "along b": 26.1, "along c": 15.1, "mean": 22.0}}, "at_295_K": {"mean_free_path_nm": {"along a": 13.6, "along b": 13.6, "along c": 15.6}, "current_weighted_mean_free_path_nm": {"along a": 15.7, "along b": 16.0, "along c": 16.8}}, "on_the_0_K_Fermi_surface": {"electron_phonon_coupling": 0.221, "transport_coupling": {"along a": 0.214, "along b": 0.206, "along c": 0.195}, "log_mean_phonon_meV": 9.3, "squared_plasma_energy_eV2": {"along a": 17.0, "along b": 20.2, "along c": 32.0}}}, "r²SCAN with spin–orbit coupling": {"resistivity_uohm_cm": {"295 K": {"along a": 15.4, "along b": 13.8, "along c": 7.65, "mean": 11.2}, "373 K": {"along a": 19.2, "along b": 17.2, "along c": 9.51, "mean": 13.9}, "673 K": {"along a": 32.2, "along b": 29.8, "along c": 16.0, "mean": 23.6}}, "at_295_K": {"mean_free_path_nm": {"along a": 11.5, "along b": 11.3, "along c": 13.3}, "current_weighted_mean_free_path_nm": {"along a": 13.5, "along b": 13.5, "along c": 14.6}}, "on_the_0_K_Fermi_surface": {"electron_phonon_coupling": 0.287, "transport_coupling": {"along a": 0.276, "along b": 0.272, "along c": 0.257}, "log_mean_phonon_meV": 9.11, "squared_plasma_energy_eV2": {"along a": 19.3, "along b": 21.3, "along c": 35.5}}}}, "mean_resistivity_at_295_K": {"range_across_methods_as_percent_of_their_mean": 11.0, "over_copper's_in_the_same_functional": {"r²SCAN": 6.61, "PBEsol": 6.28, "RPBE": 5.38, "r²SCAN with spin–orbit coupling": 6.74}}, "convergence_in_r²SCAN_at_295_K": {"meshes": {"electrons": [16, 16, 12], "phonons": [4, 4, 3], "scattering": [16, 16, 12]}, "compared_with": "only a scattering mesh of half the divisions", "largest_change_of_the_resistivity_along_an_axis_percent": -0.5}, "run_times": ["r²SCAN relaxation of the crystal, with a search for lower electronic states, in the DFT code (4 atoms): 369 s on 32 vCPUs (Intel Xeon).", "PBEsol relaxation of the crystal, with a search for lower electronic states, in the DFT code (4 atoms): 144 s on 32 vCPUs (Intel Xeon).", "RPBE relaxation of the crystal, with a search for lower electronic states, in the DFT code (4 atoms): 58 s on 32 vCPUs (AMD EPYC).", "r²SCAN phonons and phonon-limited resistivity, in the DFT code, 2 runs (4 atoms): 669 to 1,114 s each on 32 vCPUs (AMD EPYC).", "PBEsol phonons and phonon-limited resistivity, in the DFT code, 2 runs (4 atoms): 360 to 444 s each on 32 vCPUs (AMD EPYC, Intel Xeon).", "RPBE phonons and phonon-limited resistivity, in the DFT code, 2 runs (4 atoms): 448 to 1,178 s each on 32 vCPUs (AMD EPYC, Intel Xeon).", "r²SCAN with spin–orbit coupling phonons and phonon-limited resistivity, in the DFT code, 2 runs (4 atoms): 5,346 to 11,250 s each on 32 vCPUs (AMD EPYC)."]}